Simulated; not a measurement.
{"material": "amorphous ZrO₂ on AlGaAs₂", "family": "amorphous insulators on silicon, germanium and other cubic channels", "design": {"channel": "AlGaAs2", "host": "Zr", "guest": null, "share": 0.1, "nitrogen": 0}, "what": "one periodic stack of amorphous ZrO₂ and AlGaAs₂(001), with two interfaces", "formula": "Al24Ga24Zr42As40O96", "method": "A stack is periodic, with two abrupt interfaces on AlGaAs₂(001), and has no native oxide, interlayer, hydrogen or fixed charge. Both of the channel's faces end in Al and Ga. The insulator has just enough extra anions to take the electrons of the faces' cut bonds. The channel is an unstrained, ordered cell of eight atoms, and not a random alloy. The insulator was melted and quenched between the faces by the learned potential PET-MAD, with every mass set to 25 u, under restraints that keep the channel whole, its back bonds free of anions, the anions apart and the film unpolarised. Then r²SCAN relaxed it for up to about eight steps at one k-point, with the channel's inner planes held, and lined up the two sides by the potentials at their atoms. The insulator's edges are medians over 6 cells of the glass alone, which PET-MAD quenched and r²SCAN relaxed. They are from PBE0 with 1/ε∞ of exact exchange, in one snapshot of PET-MAD's zero-point and 300 K vibrations. The channel's edges are HSE06's at r²SCAN's lattice, with the valence edge raised as spin–orbit coupling raises r²SCAN's. The code is our DFT code, but for the channel's lattice and spin–orbit shift and the glass's ε∞, which are VASP's.", "check_against_measurements": {"summary": "This method failed its check, against internal photoemission from one group on 12 channels and photoemission from seven groups on silicon. Between channels, a change in the insulator's conduction edge over the channel's valence edge was 0.68 eV off (root mean square), where 0.5 was allowed and predicting no change gives 0.70. A change of insulator was 0.69 eV off for electrons, against 0.64, and 0.87 for holes, against 0.92. Without silica, both were about twice as far off as predicting no change. Against internal photoemission, the conduction edges of insulators other than silica lay 0.5 eV too low on silicon, on average, and 0.5 eV too high on germanium. Barriers for holes were 0.7 eV too high on average, and Al₂O₃'s and HfO₂'s on silicon 0.9 to 2.3 eV too high. Nine of the alloy channels weren't compared, SiGe among them. The channel's gap, which the barrier for electrons subtracts, is unchecked, as are the density, the permittivity and the bonds.", "properties": {}}, "caveats": ["The potential feels no long-range field, and it sets where the ions near the interface end up, and so the interface's dipole. Melting eight pairs again in r²SCAN moved their mean barriers by up to 0.7 eV, and the standard errors leave that out.", "A stack has a gap if r²SCAN gives it over 0.3 eV at its one k-point. The others are averaged in, and the mean is unsound if they are the majority.", "By our own rule, a cell is partly crystallised if its cations' strongest Bragg peak is over half a perfect crystal's. Glassy ones have 0.15 to 0.4 of it, and some lie between.", "The hybrid's gaps of these glasses can miss those of real films by about 2 eV either way. Silica's is 9.9 eV against a measured 8.9 (Afanas'ev and Stesmans, 2000)."], "this_stack": {"electron_barrier_ev": 0.389, "hole_barrier_ev": 3.323, "r2scan_gap_at_one_k_point_ev": 1.915}, "mean_of_all_stacks": {"electron_barrier_ev": 0.765, "hole_barrier_ev": 2.947, "percent_with_a_gap": 100.0}, "partly_crystallised": false, "strongest_bragg_peak_of_the_cations": 0.378, "mean_atom_of_the_channel_faces": {"bonds_to_insulator_anions": 2.0, "bonds_to_insulator_cations": 0.062, "bonds_along_the_face": 0.0, "share_with_under_four_bonds": 0.0}, "largest_force_left_ev_angstrom": 0.1, "quench_ps": 13.8, "structure_from_learned_potential": {"lattice_angstrom": [[11.347, 0.0, 0.0], [0.0, 11.347, 0.0], [0.0, 0.0, 30.812]], "sites_fractional": [["Al", 0.9814, 0.0188, 0.4573], ["Ga", 0.1964, 0.2397, 0.4553], ["Al", 0.9814, 0.5003, 0.4607], ["Ga", 0.2736, 0.7604, 0.4589], ["Al", 0.4765, 0.9783, 0.4697], ["Ga", 0.7857, 0.2687, 0.4582], ["Al", 0.494, 0.5271, 0.4749], ["Ga", 0.7984, 0.787, 0.4614], ["As", 0.1112, 0.389, 0.4082], ["As", 0.3665, 0.1267, 0.4224], ["As", 0.1192, 0.8762, 0.4192], ["As", 0.3834, 0.6229, 0.4147], ["As", 0.6185, 0.3816, 0.4254], ["As", 0.8701, 0.1306, 0.4053], ["As", 0.6211, 0.8723, 0.4193], ["As", 0.8767, 0.634, 0.4131], ["Al", 0.0005, 0.2532, 0.3643], ["Ga", 0.2489, 0.0006, 0.3716], ["Al", 0.0051, 0.7537, 0.3683], ["Ga", 0.253, 0.5022, 0.3675], ["Al", 0.4989, 0.2515, 0.3741], ["Ga", 0.7396, 0.9947, 0.3684], ["Al", 0.5056, 0.751, 0.3691], ["Ga", 0.7428, 0.4994, 0.3718], ["As", 0.1246, 0.125, 0.3222], ["As", 0.3754, 0.375, 0.3222], ["As", 0.1246, 0.625, 0.3222], ["As", 0.3754, 0.875, 0.3222], ["As", 0.6246, 0.125, 0.3222], ["As", 0.8754, 0.375, 0.3222], ["As", 0.6246, 0.625, 0.3222], ["As", 0.8754, 0.875, 0.3222], ["Al", 0.0, 0.0, 0.2762], ["Ga", 0.25, 0.25, 0.2762], ["Al", 0.0, 0.5, 0.2762], ["Ga", 0.25, 0.75, 0.2762], ["Al", 0.5, 0.0, 0.2762], ["Ga", 0.75, 0.25, 0.2762], ["Al", 0.5, 0.5, 0.2762], ["Ga", 0.75, 0.75, 0.2762], ["As", 0.1246, 0.375, 0.2302], ["As", 0.3754, 0.125, 0.2302], ["As", 0.1246, 0.875, 0.2302], ["As", 0.3754, 0.625, 0.2302], ["As", 0.6246, 0.375, 0.2302], ["As", 0.8754, 0.125, 0.2302], ["As", 0.6246, 0.875, 0.2302], ["As", 0.8754, 0.625, 0.2302], ["Al", 0.0, 0.25, 0.1841], ["Ga", 0.25, 0.0, 0.1841], ["Al", 0.0, 0.75, 0.1841], ["Ga", 0.25, 0.5, 0.1841], ["Al", 0.5, 0.25, 0.1841], ["Ga", 0.75, 0.0, 0.1841], ["Al", 0.5, 0.75, 0.1841], ["Ga", 0.75, 0.5, 0.1841], ["As", 0.1246, 0.125, 0.1381], ["As", 0.3754, 0.375, 0.1381], ["As", 0.1246, 0.625, 0.1381], ["As", 0.3754, 0.875, 0.1381], ["As", 0.6246, 0.125, 0.1381], ["As", 0.8754, 0.375, 0.1381], ["As", 0.6246, 0.625, 0.1381], ["As", 0.8754, 0.875, 0.1381], ["Al", 0.0025, 0.9952, 0.0935], ["Ga", 0.2592, 0.2454, 0.0895], ["Al", 0.0023, 0.4956, 0.0929], ["Ga", 0.256, 0.749, 0.0901], ["Al", 0.5042, 0.9964, 0.0875], ["Ga", 0.7465, 0.2548, 0.0921], ["Al", 0.5003, 0.4987, 0.09], ["Ga", 0.7526, 0.7513, 0.0916], ["As", 0.1356, 0.3816, 0.0468], ["As", 0.3841, 0.1237, 0.0377], ["As", 0.1191, 0.8677, 0.0468], ["As", 0.3906, 0.6317, 0.0415], ["As", 0.6222, 0.3722, 0.0418], ["As", 0.8777, 0.1261, 0.0521], ["As", 0.6431, 0.8753, 0.0409], ["As", 0.8803, 0.6234, 0.0482], ["Al", 0.0159, 0.2391, 0.0103], ["Ga", 0.2217, 0.0104, 0.002], ["Al", 0.0232, 0.7177, 0.9989], ["Ga", 0.2407, 0.5266, 0.9995], ["Al", 0.5476, 0.2189, 0.9886], ["Ga", 0.7646, 0.0217, 0.9965], ["Al", 0.5361, 0.7405, 0.9926], ["Ga", 0.7378, 0.5238, 0.0031], ["O", 0.9152, 0.4322, 0.6504], ["O", 0.2336, 0.9451, 0.9464], ["Zr", 0.5036, 0.3613, 0.8849], ["O", 0.6458, 0.5303, 0.7937], ["O", 0.403, 0.06, 0.8926], ["Zr", 0.0372, 0.7257, 0.739], ["O", 0.8218, 0.1785, 0.5088], ["O", 0.259, 0.9478, 0.8391], ["O", 0.8347, 0.7108, 0.5153], ["O", 0.0667, 0.1384, 0.4795], ["Zr", 0.0405, 0.3018, 0.6227], ["Zr", 0.4329, 0.2981, 0.7773], ["Zr", 0.7465, 0.4228, 0.6253], ["O", 0.8232, 0.6277, 0.5976], ["O", 0.6537, 0.1194, 0.9759], ["Zr", 0.0044, 0.1122, 0.93], ["O", 0.5982, 0.2472, 0.743], ["Zr", 0.9227, 0.8478, 0.9039], ["Zr", 0.227, 0.5819, 0.6392], ["Zr", 0.7309, 0.5947, 0.7421], ["O", 0.6959, 0.4043, 0.8801], ["Zr", 0.1928, 0.389, 0.9015], ["O", 0.2471, 0.3538, 0.7616], ["Zr", 0.2726, 0.8557, 0.6713], ["Zr", 0.4617, 0.6512, 0.8295], ["Zr", 0.938, 0.0827, 0.828], ["O", 0.7945, 0.4898, 0.9467], ["Zr", 0.7122, 0.8162, 0.8181], ["O", 0.1122, 0.1152, 0.8153], ["O", 0.0587, 0.3941, 0.569], ["O", 0.9032, 0.3776, 0.4801], ["O", 0.6044, 0.7147, 0.7212], ["O", 0.3514, 0.1461, 0.7982], ["Zr", 0.1985, 0.5044, 0.5337], ["O", 0.0473, 0.5774, 0.5041], ["O", 0.3598, 0.884, 0.4875], ["O", 0.0957, 0.5412, 0.7398], ["O", 0.5898, 0.0399, 0.5], ["Zr", 0.6813, 0.6745, 0.5529], ["O", 0.3912, 0.2364, 0.5493], ["O", 0.446, 0.2919, 0.6276], ["O", 0.282, 0.4459, 0.9483], ["O", 0.0908, 0.8518, 0.5444], ["Zr", 0.9909, 0.0316, 0.7029], ["O", 0.4057, 0.4817, 0.7988], ["O", 0.8112, 0.7203, 0.7787], ["Zr", 0.7317, 0.3731, 0.8106], ["Zr", 0.225, 0.5174, 0.7876], ["Zr", 0.2867, 0.8382, 0.5523], ["O", 0.9325, 0.7714, 0.9588], ["O", 0.071, 0.1661, 0.572], ["O", 0.9643, 0.8183, 0.6098], ["O", 0.1583, 0.1011, 0.7238], ["O", 0.6594, 0.0617, 0.5946], ["Zr", 0.7416, 0.0175, 0.5295], ["Zr", 0.4516, 0.3896, 0.5713], ["O", 0.2979, 0.6805, 0.7929], ["Zr", 0.9889, 0.5862, 0.8593], ["O", 0.1532, 0.2126, 0.9032], ["Zr", 0.2059, 0.2719, 0.7039], ["O", 0.0589, 0.6631, 0.8037], ["O", 0.5124, 0.2971, 0.9419], ["O", 0.8994, 0.6301, 0.7043], ["Zr", 0.9883, 0.7069, 0.5545], ["O", 0.2787, 0.7629, 0.6154], ["O", 0.7063, 0.827, 0.6497], ["O", 0.2599, 0.6834, 0.5149], ["O", 0.2086, 0.2232, 0.6393], ["O", 0.4415, 0.059, 0.6381], ["O", 0.8795, 0.0251, 0.5766], ["O", 0.5604, 0.2994, 0.8254], ["O", 0.9825, 0.1161, 0.6433], ["O", 0.1693, 0.5029, 0.8486], ["O", 0.0231, 0.2768, 0.7068], ["O", 0.0213, 0.4597, 0.9079], ["O", 0.4421, 0.9011, 0.5684], ["O", 0.9404, 0.2699, 0.9602], ["O", 0.582, 0.0372, 0.7065], ["O", 0.3053, 0.4845, 0.5897], ["Zr", 0.0549, 0.9886, 0.5939], ["O", 0.3864, 0.2416, 0.7131], ["O", 0.9123, 0.0439, 0.7634], ["Zr", 0.6794, 0.5915, 0.9049], ["O", 0.0685, 0.7493, 0.8803], ["O", 0.3486, 0.9203, 0.7341], ["O", 0.172, 0.7195, 0.6922], ["O", 0.3343, 0.3114, 0.8649], ["O", 0.9502, 0.8543, 0.7011], ["O", 0.1633, 0.3413, 0.5026], ["O", 0.6224, 0.4573, 0.5798], ["Zr", 0.3302, 0.1465, 0.5989], ["O", 0.683, 0.2701, 0.6511], ["Zr", 0.5682, 0.9078, 0.6102], ["O", 0.9095, 0.2009, 0.8795], ["Zr", 0.5384, 0.6571, 0.6618], ["O", 0.8395, 0.6809, 0.8791], ["O", 0.1235, 0.8666, 0.7723], ["O", 0.1007, 0.1221, 0.987], ["Zr", 0.3664, 0.8948, 0.9116], ["O", 0.024, 0.9913, 0.8815], ["O", 0.3929, 0.4637, 0.5116], ["Zr", 0.8703, 0.3644, 0.9087], ["O", 0.1132, 0.6109, 0.5862], ["O", 0.633, 0.6345, 0.9676], ["O", 0.6688, 0.9518, 0.7751], ["O", 0.8827, 0.4469, 0.8411], ["O", 0.792, 0.2024, 0.8016], ["O", 0.6807, 0.8543, 0.5554], ["O", 0.8264, 0.9277, 0.8471], ["Zr", 0.9684, 0.4435, 0.7116], ["Zr", 0.5272, 0.8804, 0.7338], ["Zr", 0.1912, 0.7828, 0.8327], ["Zr", 0.8028, 0.1329, 0.6245], ["O", 0.1355, 0.9554, 0.6563], ["O", 0.5939, 0.6164, 0.502], ["O", 0.1311, 0.6275, 0.9804], ["O", 0.6182, 0.7252, 0.8647], ["O", 0.8594, 0.2824, 0.5946], ["O", 0.4675, 0.8322, 0.6687], ["O", 0.8233, 0.4334, 0.7507], ["O", 0.811, 0.0879, 0.691], ["O", 0.6802, 0.538, 0.6731], ["O", 0.8722, 0.9968, 0.9473], ["Zr", 0.2308, 0.0164, 0.7744], ["O", 0.5559, 0.7019, 0.6003], ["O", 0.5094, 0.5387, 0.8841], ["O", 0.5265, 0.7894, 0.7947], ["O", 0.3856, 0.5801, 0.6689], ["O", 0.3458, 0.7454, 0.8699], ["O", 0.1477, 0.4328, 0.6649], ["O", 0.4742, 0.8243, 0.952], ["Zr", 0.5256, 0.1939, 0.6761], ["Zr", 0.2729, 0.1344, 0.8616], ["Zr", 0.8541, 0.7465, 0.651], ["O", 0.8645, 0.9352, 0.4829], ["Zr", 0.7257, 0.105, 0.7487], ["Zr", 0.9962, 0.2614, 0.5251], ["O", 0.2345, 0.0031, 0.5769]]}, "structure_after_r2scan": {"lattice_angstrom": [[11.347, 0.0, 0.0], [0.0, 11.347, 0.0], [0.0, 0.0, 30.812]], "sites_fractional": [["Al", 0.9849, 0.0132, 0.4571], ["Ga", 0.2031, 0.233, 0.4544], ["Al", 0.9835, 0.4928, 0.4583], ["Ga", 0.2762, 0.7575, 0.4591], ["Al", 0.4803, 0.9765, 0.4699], ["Ga", 0.786, 0.2635, 0.4589], ["Al", 0.4952, 0.5194, 0.4741], ["Ga", 0.798, 0.782, 0.4621], ["As", 0.1164, 0.383, 0.4081], ["As", 0.3696, 0.1221, 0.422], ["As", 0.1223, 0.8725, 0.4194], ["As", 0.3841, 0.6201, 0.415], ["As", 0.6199, 0.3769, 0.4255], ["As", 0.8708, 0.1275, 0.4061], ["As", 0.623, 0.8692, 0.4201], ["As", 0.8761, 0.6312, 0.4134], ["Al", 0.9994, 0.2513, 0.3644], ["Ga", 0.2491, 0.9994, 0.3709], ["Al", 0.0044, 0.7521, 0.3682], ["Ga", 0.2531, 0.5022, 0.3671], ["Al", 0.4989, 0.2498, 0.3734], ["Ga", 0.74, 0.9937, 0.3684], ["Al", 0.5051, 0.7498, 0.3692], ["Ga", 0.7424, 0.4977, 0.3713], ["As", 0.1246, 0.125, 0.3222], ["As", 0.3754, 0.375, 0.3222], ["As", 0.1246, 0.625, 0.3222], ["As", 0.3754, 0.875, 0.3222], ["As", 0.6246, 0.125, 0.3222], ["As", 0.8754, 0.375, 0.3222], ["As", 0.6246, 0.625, 0.3222], ["As", 0.8754, 0.875, 0.3222], ["Al", 0.0, 0.0, 0.2762], ["Ga", 0.25, 0.25, 0.2762], ["Al", 0.0, 0.5, 0.2762], ["Ga", 0.25, 0.75, 0.2762], ["Al", 0.5, 0.0, 0.2762], ["Ga", 0.75, 0.25, 0.2762], ["Al", 0.5, 0.5, 0.2762], ["Ga", 0.75, 0.75, 0.2762], ["As", 0.1246, 0.375, 0.2302], ["As", 0.3754, 0.125, 0.2302], ["As", 0.1246, 0.875, 0.2302], ["As", 0.3754, 0.625, 0.2302], ["As", 0.6246, 0.375, 0.2302], ["As", 0.8754, 0.125, 0.2302], ["As", 0.6246, 0.875, 0.2302], ["As", 0.8754, 0.625, 0.2302], ["Al", 0.0, 0.25, 0.1841], ["Ga", 0.25, 0.0, 0.1841], ["Al", 0.0, 0.75, 0.1841], ["Ga", 0.25, 0.5, 0.1841], ["Al", 0.5, 0.25, 0.1841], ["Ga", 0.75, 0.0, 0.1841], ["Al", 0.5, 0.75, 0.1841], ["Ga", 0.75, 0.5, 0.1841], ["As", 0.1246, 0.125, 0.1381], ["As", 0.3754, 0.375, 0.1381], ["As", 0.1246, 0.625, 0.1381], ["As", 0.3754, 0.875, 0.1381], ["As", 0.6246, 0.125, 0.1381], ["As", 0.8754, 0.375, 0.1381], ["As", 0.6246, 0.625, 0.1381], ["As", 0.8754, 0.875, 0.1381], ["Al", 0.0007, 0.9966, 0.0934], ["Ga", 0.2579, 0.2454, 0.0898], ["Al", 0.0008, 0.4964, 0.0926], ["Ga", 0.2547, 0.7491, 0.0905], ["Al", 0.5021, 0.9972, 0.0874], ["Ga", 0.7453, 0.2556, 0.0925], ["Al", 0.499, 0.4994, 0.0899], ["Ga", 0.7512, 0.7515, 0.0917], ["As", 0.1337, 0.3803, 0.0467], ["As", 0.3792, 0.1231, 0.0373], ["As", 0.1161, 0.8661, 0.0471], ["As", 0.3866, 0.6312, 0.0411], ["As", 0.6186, 0.3703, 0.0419], ["As", 0.8742, 0.1262, 0.0517], ["As", 0.6391, 0.8744, 0.0408], ["As", 0.8766, 0.6227, 0.0476], ["Al", 0.0128, 0.2386, 0.0102], ["Ga", 0.2165, 0.0084, 0.0019], ["Al", 0.0211, 0.7166, 0.9992], ["Ga", 0.2374, 0.5236, 0.9993], ["Al", 0.5416, 0.2174, 0.9891], ["Ga", 0.7589, 0.0206, 0.997], ["Al", 0.5292, 0.7407, 0.9926], ["Ga", 0.7322, 0.5222, 0.0034], ["O", 0.9168, 0.4298, 0.6494], ["O", 0.2259, 0.9371, 0.9471], ["Zr", 0.4942, 0.3541, 0.8847], ["O", 0.6358, 0.5146, 0.7907], ["O", 0.3883, 0.0573, 0.8931], ["Zr", 0.0375, 0.7167, 0.7363], ["O", 0.8243, 0.1727, 0.5098], ["O", 0.2517, 0.9409, 0.8378], ["O", 0.8366, 0.7067, 0.5173], ["O", 0.0735, 0.132, 0.4782], ["Zr", 0.0367, 0.2909, 0.6214], ["Zr", 0.4269, 0.2904, 0.777], ["Zr", 0.7449, 0.4178, 0.6245], ["O", 0.798, 0.6063, 0.6014], ["O", 0.6485, 0.1185, 0.9765], ["Zr", 0.9945, 0.1088, 0.9304], ["O", 0.5943, 0.2375, 0.7443], ["Zr", 0.917, 0.8433, 0.904], ["Zr", 0.226, 0.5714, 0.6373], ["Zr", 0.7241, 0.5837, 0.7411], ["O", 0.6872, 0.4003, 0.8794], ["Zr", 0.1823, 0.3867, 0.9012], ["O", 0.2409, 0.3443, 0.7597], ["Zr", 0.2723, 0.8486, 0.6697], ["Zr", 0.4517, 0.6447, 0.8296], ["Zr", 0.9306, 0.0764, 0.8284], ["O", 0.7836, 0.4832, 0.9469], ["Zr", 0.7052, 0.8082, 0.8192], ["O", 0.1056, 0.1085, 0.815], ["O", 0.0603, 0.3839, 0.5681], ["O", 0.904, 0.3728, 0.4796], ["O", 0.6, 0.7059, 0.7198], ["O", 0.3454, 0.1392, 0.798], ["Zr", 0.2045, 0.4969, 0.5321], ["O", 0.0515, 0.5685, 0.5017], ["O", 0.3652, 0.8796, 0.4884], ["O", 0.0916, 0.5328, 0.7384], ["O", 0.5913, 0.0402, 0.5006], ["Zr", 0.6787, 0.6695, 0.5525], ["O", 0.3949, 0.2202, 0.5479], ["O", 0.4435, 0.2771, 0.6266], ["O", 0.2743, 0.4432, 0.9473], ["O", 0.0934, 0.8499, 0.5408], ["Zr", 0.9867, 0.0213, 0.7036], ["O", 0.3982, 0.4728, 0.7986], ["O", 0.7975, 0.7076, 0.7803], ["Zr", 0.724, 0.3638, 0.8099], ["Zr", 0.219, 0.5058, 0.7866], ["Zr", 0.286, 0.841, 0.5515], ["O", 0.9306, 0.7698, 0.9589], ["O", 0.0522, 0.1554, 0.5708], ["O", 0.9616, 0.7992, 0.6058], ["O", 0.1538, 0.0943, 0.7235], ["O", 0.6531, 0.0553, 0.5969], ["Zr", 0.7436, 0.0127, 0.5287], ["Zr", 0.4498, 0.3742, 0.5704], ["O", 0.2894, 0.671, 0.7924], ["Zr", 0.9776, 0.5818, 0.857], ["O", 0.1427, 0.2104, 0.9024], ["Zr", 0.206, 0.2631, 0.7002], ["O", 0.0487, 0.659, 0.8016], ["O", 0.5059, 0.2936, 0.9419], ["O", 0.8944, 0.6221, 0.7042], ["Zr", 0.0022, 0.7036, 0.5483], ["O", 0.2798, 0.7597, 0.6129], ["O", 0.7055, 0.8157, 0.6482], ["O", 0.2581, 0.6818, 0.5153], ["O", 0.2067, 0.2076, 0.6361], ["O", 0.4349, 0.0486, 0.6439], ["O", 0.8694, 0.0111, 0.5793], ["O", 0.5528, 0.2898, 0.8258], ["O", 0.9779, 0.1033, 0.6436], ["O", 0.1572, 0.4954, 0.8468], ["O", 0.0216, 0.2693, 0.7024], ["O", 0.0112, 0.4594, 0.907], ["O", 0.4301, 0.9308, 0.5708], ["O", 0.9358, 0.2694, 0.9602], ["O", 0.5832, 0.0281, 0.7069], ["O", 0.304, 0.471, 0.5888], ["Zr", 0.046, 0.9803, 0.5951], ["O", 0.3843, 0.2371, 0.7127], ["O", 0.9072, 0.0331, 0.764], ["Zr", 0.6681, 0.5853, 0.9056], ["O", 0.059, 0.7445, 0.8781], ["O", 0.3453, 0.9127, 0.733], ["O", 0.1723, 0.71, 0.6898], ["O", 0.324, 0.3069, 0.8645], ["O", 0.9468, 0.8443, 0.6994], ["O", 0.1708, 0.3333, 0.5025], ["O", 0.6156, 0.4433, 0.5803], ["Zr", 0.3389, 0.1258, 0.5975], ["O", 0.6799, 0.263, 0.6528], ["Zr", 0.5648, 0.9009, 0.6093], ["O", 0.9, 0.1959, 0.8798], ["Zr", 0.538, 0.6487, 0.6597], ["O", 0.8296, 0.6754, 0.8797], ["O", 0.1214, 0.8596, 0.7698], ["O", 0.0951, 0.1198, 0.9866], ["Zr", 0.3565, 0.8901, 0.9113], ["O", 0.0188, 0.9876, 0.8824], ["O", 0.3921, 0.4584, 0.5111], ["Zr", 0.8621, 0.3609, 0.9084], ["O", 0.1159, 0.6031, 0.5842], ["O", 0.6258, 0.6331, 0.968], ["O", 0.6619, 0.9423, 0.776], ["O", 0.8735, 0.4405, 0.8406], ["O", 0.7873, 0.1935, 0.802], ["O", 0.6719, 0.8499, 0.5538], ["O", 0.8212, 0.921, 0.8474], ["Zr", 0.9637, 0.4342, 0.7108], ["Zr", 0.5241, 0.8709, 0.7333], ["Zr", 0.1827, 0.7762, 0.8311], ["Zr", 0.7963, 0.126, 0.6265], ["O", 0.1308, 0.9434, 0.6562], ["O", 0.5943, 0.6084, 0.5021], ["O", 0.1289, 0.6263, 0.9808], ["O", 0.6073, 0.7166, 0.8643], ["O", 0.8533, 0.2753, 0.5974], ["O", 0.4665, 0.8229, 0.6679], ["O", 0.8205, 0.4234, 0.7503], ["O", 0.8097, 0.0795, 0.6922], ["O", 0.6715, 0.5246, 0.6746], ["O", 0.8634, 0.9937, 0.947], ["Zr", 0.2286, 0.0096, 0.7734], ["O", 0.5472, 0.7023, 0.598], ["O", 0.4989, 0.5319, 0.8843], ["O", 0.5194, 0.778, 0.7934], ["O", 0.3851, 0.5732, 0.6665], ["O", 0.3359, 0.7399, 0.869], ["O", 0.1521, 0.422, 0.6633], ["O", 0.4687, 0.8237, 0.9512], ["Zr", 0.5241, 0.1854, 0.6768], ["Zr", 0.2602, 0.1307, 0.8608], ["Zr", 0.8513, 0.7323, 0.649], ["O", 0.8664, 0.9309, 0.4834], ["Zr", 0.7214, 0.0943, 0.7495], ["Zr", 0.0034, 0.2572, 0.5222], ["O", 0.2203, 0.9998, 0.5766]]}, "definitions": "The barrier for holes is the channel's valence edge less the insulator's, and that for electrons is the insulator's conduction edge less the channel's. By our own rule, the glass's valence edge passes over one filled level for every 20 anions, which in oxides usually puts it 0.2 to 0.7 eV under the highest, and with nitrogen can put it further. Its conduction edge passes over up to as many empty levels that are spread over fewer than ten atoms.", "run_times": ["r²SCAN and HSE06 on the channel's crystal in our DFT code (8 atoms): 41 s on 16 vCPUs (AMD EPYC).", "melt, quench and vibrations of the glass with PET-MAD, 6 runs (99 atoms): 888 to 1,535 s each on 4 vCPUs (AMD EPYC, Intel Xeon).", "r²SCAN relaxation of the glass in our DFT code, 6 runs (99 atoms): 70 to 394 s each on 16 vCPUs (AMD EPYC, Intel Xeon).", "levels of the glass in our DFT code, once with HSE06 and twice with dielectric-dependent PBE0, 6 runs (99 atoms): 195 to 486 s each on 16 vCPUs (AMD EPYC, Intel Xeon).", "melt and quench of the insulator on the channel with PET-MAD, 10 runs (226 atoms): 1,112 to 1,556 s each on 16 vCPUs (AMD EPYC, Intel Xeon).", "r²SCAN relaxation of the stack in our DFT code, 10 runs (226 atoms): 187 to 436 s each on 16 vCPUs (AMD EPYC, Intel Xeon)."]}